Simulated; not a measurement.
{"material": "amorphous Si₀.₆B₀.₄O₀.₇₂N₀.₇₂ on GaN", "family": "amorphous insulators on GaN and silicon carbide", "design": {"channel": "GaN", "host": "Si", "guest": "B", "share": 0.4, "nitrogen": 0.5}, "what": "one periodic stack of amorphous Si₀.₆B₀.₄O₀.₇₂N₀.₇₂ and GaN(0001), with two interfaces", "formula": "Ga120B23H18N165O44Si34", "method": "Quenched from the melt with the learned potential PET-MAD, and partly relaxed in r²SCAN with the channel's inner planes held. The barriers use this stack's line-up, HSE06 edges for the channel, and dielectric-dependent PBE0 edges for the vibrating glass. The channel is two mirrored halves, whose backs are capped with hydrogen and face each other across a gap.", "check_against_measurements": {"summary": "Barriers for holes were compared with 18 photoemission values from three groups, mostly of simple oxides on GaN. A change of insulator within one group's values was 0.63 eV off, against 1.03 eV for predicting no change, but among the metal oxides alone it was hardly better than predicting no change. Barriers for electrons failed the same check (1.6 eV off, no better than no change), and oxynitrides, the interface's own dipole and the other properties are unchecked.", "properties": {"barrier for holes": {"bar": "missed, with an error in a change of 0.63 eV, where 0.5 was allowed and predicting no change gives 1.03", "least_change_taken_as_resolved": "0.65 eV"}}, "failed": {"barrier for electrons": "an error in a change of 1.63 eV, against a bar of 0.50 and 1.60 for predicting no change"}}, "known_limit": "Against 12 measured cases on GaN and SiC, ten of this method's conduction edges were within about 0.8 eV, as often high as low. MgO's was about 3 eV too low, and that of an oxide of Al and Ti 1.5 eV too high. So a change in the barrier for electrons between insulators was no better than predicting none.", "caveats": ["By our own rule, a cell is partly crystallised if its cations' strongest Bragg peak is over half a perfect crystal's. Glassy ones have 0.15 to 0.4 of it, and some lie between.", "The hybrid's gaps of these glasses can miss those of real films by about 2 eV either way. Silica's is 9.9 eV against a measured 8.9 (Afanas'ev and Stesmans, 2000), and MgO's barriers on GaN are 2.3 eV for holes and 0.1 for electrons, against a measured 1.2 and 2.8 (Supardan and colleagues, 2019)."], "against_photoemission": "This very pair wasn't compared. In the check's SiO₂ on GaN, the barrier for holes is within 0.1 eV of the median of 2 series of measurements (whose values span 1.2 eV). In the check's Si₃N₄ on GaN, the barrier for holes is 0.53 eV above one group's measured value. Nitrogen moves the valence edge, and this design may miss by another amount.", "quench_ps": 13.8, "partly_crystallised": false, "strongest_bragg_peak_of_the_cations": 0.151, "barriers_ev": {"electrons": null, "holes": null}, "r2scan_gap_at_one_k_point_ev": 0.089, "largest_force_left_ev_angstrom": 0.094, "structure_from_learned_potential": {"lattice_angstrom": [[9.567, 5.524, 0.0], [-9.567, 5.524, 0.0], [0.0, 0.0, 46.996]], "sites_fractional": [["Ga", 0.0102, 0.5202, 0.6008], ["Ga", 0.1701, 0.8359, 0.5958], ["Ga", 0.9995, 0.9999, 0.5953], ["Ga", 0.1674, 0.3358, 0.5934], ["Ga", 0.3386, 0.6751, 0.5945], ["Ga", 0.3386, 0.1616, 0.596], ["Ga", 0.483, 0.4792, 0.5997], ["Ga", 0.6704, 0.8312, 0.594], ["Ga", 0.5032, 0.0021, 0.5886], ["Ga", 0.6795, 0.3418, 0.599], ["Ga", 0.8318, 0.6649, 0.5896], ["Ga", 0.8276, 0.1661, 0.602], ["N", 0.172, 0.6712, 0.582], ["N", 0.3353, 0.9986, 0.5805], ["N", 0.1683, 0.1678, 0.5839], ["N", 0.3339, 0.5023, 0.5833], ["N", 0.5082, 0.8383, 0.5805], ["N", 0.5072, 0.3318, 0.5844], ["N", 0.6573, 0.653, 0.5838], ["N", 0.8356, 0.0059, 0.5841], ["N", 0.67, 0.1726, 0.5834], ["N", 0.8419, 0.504, 0.5823], ["N", 0.9991, 0.8342, 0.5826], ["N", 0.9986, 0.3388, 0.5878], ["Ga", 0.1664, 0.6664, 0.5413], ["Ga", 0.3324, 0.9997, 0.5397], ["Ga", 0.1671, 0.1666, 0.5412], ["Ga", 0.3346, 0.5009, 0.5411], ["Ga", 0.5005, 0.8329, 0.5396], ["Ga", 0.5022, 0.3339, 0.5423], ["Ga", 0.6637, 0.6639, 0.5411], ["Ga", 0.8336, 0.0021, 0.5419], ["Ga", 0.6692, 0.1696, 0.5412], ["Ga", 0.8347, 0.4989, 0.5409], ["Ga", 0.0012, 0.8344, 0.5405], ["Ga", 0.9985, 0.3344, 0.543], ["N", 0.0, 0.5, 0.5281], ["N", 0.1667, 0.8333, 0.5281], ["N", 0.0, 0.0, 0.5281], ["N", 0.1667, 0.3333, 0.5281], ["N", 0.3333, 0.6667, 0.5281], ["N", 0.3333, 0.1667, 0.5281], ["N", 0.5, 0.5, 0.5281], ["N", 0.6667, 0.8333, 0.5281], ["N", 0.5, 0.0, 0.5281], ["N", 0.6667, 0.3333, 0.5281], ["N", 0.8333, 0.6667, 0.5281], ["N", 0.8333, 0.1667, 0.5281], ["Ga", 0.0, 0.5, 0.4865], ["Ga", 0.1667, 0.8333, 0.4865], ["Ga", 0.0, 0.0, 0.4865], ["Ga", 0.1667, 0.3333, 0.4865], ["Ga", 0.3333, 0.6667, 0.4865], ["Ga", 0.3333, 0.1667, 0.4865], ["Ga", 0.5, 0.5, 0.4865], ["Ga", 0.6667, 0.8333, 0.4865], ["Ga", 0.5, 0.0, 0.4865], ["Ga", 0.6667, 0.3333, 0.4865], ["Ga", 0.8333, 0.6667, 0.4865], ["Ga", 0.8333, 0.1667, 0.4865], ["N", 0.1667, 0.6667, 0.4729], ["N", 0.3333, 1.0, 0.4729], ["N", 0.1667, 0.1667, 0.4729], ["N", 0.3333, 0.5, 0.4729], ["N", 0.5, 0.8333, 0.4729], ["N", 0.5, 0.3333, 0.4729], ["N", 0.6667, 0.6667, 0.4729], ["N", 0.8333, 1.0, 0.4729], ["N", 0.6667, 0.1667, 0.4729], ["N", 0.8333, 0.5, 0.4729], ["N", 0.0, 0.8333, 0.4729], ["N", 1.0, 0.3333, 0.4729], ["Ga", 0.1667, 0.6667, 0.4312], ["Ga", 0.3333, 1.0, 0.4312], ["Ga", 0.1667, 0.1667, 0.4312], ["Ga", 0.3333, 0.5, 0.4312], ["Ga", 0.5, 0.8333, 0.4312], ["Ga", 0.5, 0.3333, 0.4312], ["Ga", 0.6667, 0.6667, 0.4312], ["Ga", 0.8333, 1.0, 0.4312], ["Ga", 0.6667, 0.1667, 0.4312], ["Ga", 0.8333, 0.5, 0.4312], ["Ga", 0.0, 0.8333, 0.4312], ["Ga", 1.0, 0.3333, 0.4312], ["N", 0.0, 0.5, 0.4176], ["N", 0.1667, 0.8333, 0.4176], ["N", 0.0, 0.0, 0.4176], ["N", 0.1667, 0.3333, 0.4176], ["N", 0.3333, 0.6667, 0.4176], ["N", 0.3333, 0.1667, 0.4176], ["N", 0.5, 0.5, 0.4176], ["N", 0.6667, 0.8333, 0.4176], ["N", 0.5, 0.0, 0.4176], ["N", 0.6667, 0.3333, 0.4176], ["N", 0.8333, 0.6667, 0.4176], ["N", 0.8333, 0.1667, 0.4176], ["Ga", 0.0, 0.5, 0.376], ["Ga", 0.1667, 0.8333, 0.376], ["Ga", 0.0, 0.0, 0.376], ["Ga", 0.1667, 0.3333, 0.376], ["Ga", 0.3333, 0.6667, 0.376], ["Ga", 0.3333, 0.1667, 0.376], ["Ga", 0.5, 0.5, 0.376], ["Ga", 0.6667, 0.8333, 0.376], ["Ga", 0.5, 0.0, 0.376], ["Ga", 0.6667, 0.3333, 0.376], ["Ga", 0.8333, 0.6667, 0.376], ["Ga", 0.8333, 0.1667, 0.376], ["N", 0.1667, 0.6667, 0.3623], ["N", 0.3333, 1.0, 0.3623], ["N", 0.1667, 0.1667, 0.3623], ["N", 0.3333, 0.5, 0.3623], ["N", 0.5, 0.8333, 0.3623], ["N", 0.5, 0.3333, 0.3623], ["N", 0.6667, 0.6667, 0.3623], ["N", 0.8333, 1.0, 0.3623], ["N", 0.6667, 0.1667, 0.3623], ["N", 0.8333, 0.5, 0.3623], ["N", 0.0, 0.8333, 0.3623], ["N", 1.0, 0.3333, 0.3623], ["H", 0.3333, 1.0, 0.3406], ["H", 0.1667, 0.1667, 0.3406], ["H", 0.3333, 0.5, 0.3406], ["H", 0.5, 0.8333, 0.3406], ["H", 0.6667, 0.6667, 0.3406], ["H", 0.6667, 0.1667, 0.3406], ["H", 0.8333, 0.5, 0.3406], ["H", 0.0, 0.8333, 0.3406], ["H", 1.0, 0.3333, 0.3406], ["Ga", 0.9879, 0.493, 0.9971], ["Ga", 0.1719, 0.8274, 0.003], ["Ga", 0.0135, 0.9947, 0.9959], ["Ga", 0.1585, 0.3358, 0.0023], ["Ga", 0.3329, 0.6597, 0.9991], ["Ga", 0.3279, 0.1636, 0.0054], ["Ga", 0.4931, 0.5006, 0.0003], ["Ga", 0.671, 0.8352, 0.0], ["Ga", 0.5051, 0.9973, 0.0013], ["Ga", 0.6569, 0.3236, 0.9987], ["Ga", 0.8265, 0.6607, 0.0009], ["Ga", 0.8322, 0.1627, 0.0036], ["N", 0.163, 0.6569, 0.0126], ["N", 0.3367, 1.0, 0.0138], ["N", 0.163, 0.1672, 0.0131], ["N", 0.3299, 0.4971, 0.0147], ["N", 0.4998, 0.8302, 0.0139], ["N", 0.4941, 0.3321, 0.013], ["N", 0.6629, 0.6662, 0.0142], ["N", 0.8454, 0.997, 0.0131], ["N", 0.661, 0.1641, 0.0149], ["N", 0.8233, 0.4929, 0.0141], ["N", 0.001, 0.8263, 0.0123], ["N", 0.9922, 0.3338, 0.015], ["Ga", 0.1657, 0.6633, 0.0549], ["Ga", 0.3346, 0.9996, 0.0565], ["Ga", 0.1642, 0.1664, 0.0558], ["Ga", 0.3337, 0.5004, 0.0558], ["Ga", 0.5002, 0.8325, 0.0554], ["Ga", 0.5015, 0.3351, 0.0556], ["Ga", 0.6665, 0.6671, 0.0555], ["Ga", 0.8353, 0.9989, 0.0549], ["Ga", 0.6658, 0.1671, 0.056], ["Ga", 0.8327, 0.4989, 0.055], ["Ga", 0.9989, 0.8325, 0.055], ["Ga", 0.9986, 0.3345, 0.0559], ["N", 0.0, 0.5, 0.0689], ["N", 0.1667, 0.8333, 0.0689], ["N", 0.0, 0.0, 0.0689], ["N", 0.1667, 0.3333, 0.0689], ["N", 0.3333, 0.6667, 0.0689], ["N", 0.3333, 0.1667, 0.0689], ["N", 0.5, 0.5, 0.0689], ["N", 0.6667, 0.8333, 0.0689], ["N", 0.5, 0.0, 0.0689], ["N", 0.6667, 0.3333, 0.0689], ["N", 0.8333, 0.6667, 0.0689], ["N", 0.8333, 0.1667, 0.0689], ["Ga", 0.0, 0.5, 0.1105], ["Ga", 0.1667, 0.8333, 0.1105], ["Ga", 0.0, 0.0, 0.1105], ["Ga", 0.1667, 0.3333, 0.1105], ["Ga", 0.3333, 0.6667, 0.1105], ["Ga", 0.3333, 0.1667, 0.1105], ["Ga", 0.5, 0.5, 0.1105], ["Ga", 0.6667, 0.8333, 0.1105], ["Ga", 0.5, 0.0, 0.1105], ["Ga", 0.6667, 0.3333, 0.1105], ["Ga", 0.8333, 0.6667, 0.1105], ["Ga", 0.8333, 0.1667, 0.1105], ["N", 0.1667, 0.6667, 0.1241], ["N", 0.3333, 1.0, 0.1241], ["N", 0.1667, 0.1667, 0.1241], ["N", 0.3333, 0.5, 0.1241], ["N", 0.5, 0.8333, 0.1241], ["N", 0.5, 0.3333, 0.1241], ["N", 0.6667, 0.6667, 0.1241], ["N", 0.8333, 1.0, 0.1241], ["N", 0.6667, 0.1667, 0.1241], ["N", 0.8333, 0.5, 0.1241], ["N", 0.0, 0.8333, 0.1241], ["N", 1.0, 0.3333, 0.1241], ["Ga", 0.1667, 0.6667, 0.1658], ["Ga", 0.3333, 1.0, 0.1658], ["Ga", 0.1667, 0.1667, 0.1658], ["Ga", 0.3333, 0.5, 0.1658], ["Ga", 0.5, 0.8333, 0.1658], ["Ga", 0.5, 0.3333, 0.1658], ["Ga", 0.6667, 0.6667, 0.1658], ["Ga", 0.8333, 1.0, 0.1658], ["Ga", 0.6667, 0.1667, 0.1658], ["Ga", 0.8333, 0.5, 0.1658], ["Ga", 0.0, 0.8333, 0.1658], ["Ga", 1.0, 0.3333, 0.1658], ["N", 0.0, 0.5, 0.1794], ["N", 0.1667, 0.8333, 0.1794], ["N", 0.0, 0.0, 0.1794], ["N", 0.1667, 0.3333, 0.1794], ["N", 0.3333, 0.6667, 0.1794], ["N", 0.3333, 0.1667, 0.1794], ["N", 0.5, 0.5, 0.1794], ["N", 0.6667, 0.8333, 0.1794], ["N", 0.5, 0.0, 0.1794], ["N", 0.6667, 0.3333, 0.1794], ["N", 0.8333, 0.6667, 0.1794], ["N", 0.8333, 0.1667, 0.1794], ["Ga", 0.0, 0.5, 0.2211], ["Ga", 0.1667, 0.8333, 0.2211], ["Ga", 0.0, 0.0, 0.2211], ["Ga", 0.1667, 0.3333, 0.2211], ["Ga", 0.3333, 0.6667, 0.2211], ["Ga", 0.3333, 0.1667, 0.2211], ["Ga", 0.5, 0.5, 0.2211], ["Ga", 0.6667, 0.8333, 0.2211], ["Ga", 0.5, 0.0, 0.2211], ["Ga", 0.6667, 0.3333, 0.2211], ["Ga", 0.8333, 0.6667, 0.2211], ["Ga", 0.8333, 0.1667, 0.2211], ["N", 0.1667, 0.6667, 0.2347], ["N", 0.3333, 1.0, 0.2347], ["N", 0.1667, 0.1667, 0.2347], ["N", 0.3333, 0.5, 0.2347], ["N", 0.5, 0.8333, 0.2347], ["N", 0.5, 0.3333, 0.2347], ["N", 0.6667, 0.6667, 0.2347], ["N", 0.8333, 1.0, 0.2347], ["N", 0.6667, 0.1667, 0.2347], ["N", 0.8333, 0.5, 0.2347], ["N", 0.0, 0.8333, 0.2347], ["N", 1.0, 0.3333, 0.2347], ["H", 0.3333, 1.0, 0.2564], ["H", 0.1667, 0.1667, 0.2564], ["H", 0.3333, 0.5, 0.2564], ["H", 0.5, 0.8333, 0.2564], ["H", 0.6667, 0.6667, 0.2564], ["H", 0.6667, 0.1667, 0.2564], ["H", 0.8333, 0.5, 0.2564], ["H", 0.0, 0.8333, 0.2564], ["H", 1.0, 0.3333, 0.2564], ["N", 0.9544, 0.8769, 0.8512], ["B", 0.4917, 0.6932, 0.8039], ["B", 0.785, 0.4858, 0.9583], ["O", 0.1731, 0.8282, 0.8711], ["B", 0.8487, 0.1803, 0.9174], ["Si", 0.3969, 0.5797, 0.9365], ["B", 0.9251, 0.2305, 0.6929], ["N", 0.9379, 0.3618, 0.6811], ["N", 0.3959, 0.282, 0.817], ["O", 0.3136, 0.8845, 0.7831], ["N", 0.6538, 0.3468, 0.9586], ["O", 0.1128, 0.839, 0.9226], ["Si", 0.2444, 0.0354, 0.7468], ["O", 0.5692, 0.0556, 0.7709], ["N", 0.5842, 0.3739, 0.7803], ["N", 0.8072, 0.0917, 0.6946], ["B", 0.97, 0.9703, 0.6615], ["N", 0.0557, 0.5857, 0.9037], ["Si", 0.715, 0.4667, 0.8057], ["O", 0.3649, 0.1648, 0.7674], ["O", 0.3575, 0.6625, 0.815], ["Si", 0.1153, 0.3311, 0.9342], ["B", 0.2643, 0.547, 0.7997], ["Si", 0.8226, 0.9654, 0.7132], ["O", 0.0324, 0.1577, 0.8299], ["N", 0.8635, 0.3538, 0.8621], ["B", 0.3237, 0.2352, 0.6493], ["B", 0.1295, 0.7268, 0.6501], ["B", 0.4474, 0.7743, 0.8963], ["Si", 0.3905, 0.437, 0.8237], ["O", 0.1537, 0.7319, 0.679], ["N", 0.0636, 0.2609, 0.7007], ["O", 0.6216, 0.7661, 0.8206], ["O", 0.7016, 0.711, 0.7661], ["N", 0.77, 0.6121, 0.9605], ["N", 0.9748, 0.9848, 0.6898], ["B", 0.443, 0.2706, 0.7873], ["O", 0.6882, 0.8649, 0.9611], ["O", 0.3869, 0.8004, 0.7033], ["Si", 0.7375, 0.754, 0.7997], ["O", 0.1854, 0.1449, 0.7306], ["N", 0.6589, 0.2676, 0.7391], ["B", 0.8075, 0.4418, 0.853], ["Si", 0.7993, 0.3234, 0.6579], ["N", 0.7453, 0.0514, 0.915], ["N", 0.6572, 0.8369, 0.7193], ["O", 0.0432, 0.6016, 0.6364], ["N", 0.9599, 0.3154, 0.9206], ["O", 0.3557, 0.9891, 0.6714], ["Si", 0.4891, 0.7378, 0.705], ["O", 0.9827, 0.3343, 0.7921], ["N", 0.5185, 0.7902, 0.777], ["O", 0.6867, 0.3929, 0.8373], ["Si", 0.275, 0.5265, 0.7428], ["Si", 0.5909, 0.9487, 0.8491], ["B", 0.8558, 0.324, 0.796], ["O", 0.9768, 0.9721, 0.635], ["Si", 0.2869, 0.8665, 0.6962], ["Si", 0.5486, 0.6653, 0.8734], ["O", 0.7871, 0.1424, 0.9667], ["O", 0.4851, 0.5542, 0.7991], ["N", 0.1512, 0.4766, 0.8638], ["Si", 0.9872, 0.9952, 0.7728], ["Si", 0.1949, 0.9094, 0.7977], ["B", 0.1566, 0.1031, 0.9379], ["Si", 0.0788, 0.2696, 0.8037], ["N", 0.3462, 0.8119, 0.9103], ["Si", 0.6136, 0.3184, 0.9232], ["O", 0.2667, 0.1313, 0.9201], ["N", 0.0858, 0.1758, 0.7749], ["N", 0.2455, 0.0238, 0.8273], ["O", 0.5002, 0.3628, 0.9103], ["B", 0.1751, 0.2396, 0.7521], ["O", 0.3839, 0.7225, 0.6311], ["O", 0.5072, 0.9369, 0.8201], ["N", 0.8113, 0.4163, 0.7828], ["N", 0.3706, 0.3768, 0.6357], ["O", 0.144, 0.3875, 0.9663], ["O", 0.2287, 0.5654, 0.7723], ["N", 0.3311, 0.1282, 0.6347], ["Si", 0.8344, 0.6918, 0.8506], ["N", 0.7826, 0.1747, 0.6399], ["N", 0.3521, 0.6762, 0.959], ["O", 0.662, 0.8006, 0.6318], ["N", 0.41, 0.1725, 0.8668], ["N", 0.4934, 0.6822, 0.9086], ["N", 0.2316, 0.4117, 0.8109], ["O", 0.258, 0.3721, 0.7457], ["B", 0.5206, 0.1454, 0.8771], ["O", 0.703, 0.6782, 0.8704], ["B", 0.5885, 0.1181, 0.7461], ["O", 0.5171, 0.9671, 0.9577], ["N", 0.11, 0.9434, 0.7708], ["N", 0.9071, 0.5857, 0.8579], ["Si", 0.9341, 0.4607, 0.9253], ["O", 0.2422, 0.2746, 0.8784], ["O", 0.7595, 0.4075, 0.635], ["N", 0.1892, 0.8589, 0.6345], ["N", 0.2636, 0.4478, 0.9167], ["N", 0.4216, 0.5102, 0.8584], ["O", 0.5027, 0.6763, 0.6747], ["N", 0.7761, 0.0299, 0.8473], ["B", 0.3005, 0.4339, 0.6496], ["Si", 0.4715, 0.9074, 0.7873], ["Si", 0.9036, 0.9966, 0.8346], ["N", 0.8722, 0.925, 0.8], ["O", 0.5513, 0.1692, 0.9067], ["Si", 0.6873, 0.0835, 0.6693], ["N", 0.2572, 0.9424, 0.7227], ["O", 0.5651, 0.9311, 0.6615], ["N", 0.443, 0.6205, 0.7318], ["O", 0.9044, 0.9806, 0.7425], ["Si", 0.3686, 0.825, 0.9465], ["N", 0.6043, 0.1028, 0.8613], ["N", 0.501, 0.5375, 0.9583], ["Si", 0.5872, 0.7409, 0.7508], ["B", 0.6323, 0.2042, 0.7104], ["O", 0.7663, 0.2214, 0.8139], ["O", 0.1775, 0.5268, 0.7167], ["N", 0.5107, 0.8031, 0.8686], ["Si", 0.5261, 0.7797, 0.6484], ["Si", 0.021, 0.5028, 0.8703], ["Si", 0.1136, 0.4314, 0.6885], ["N", 0.7738, 0.638, 0.8154], ["Si", 0.6918, 0.003, 0.9487], ["B", 0.3515, 0.1606, 0.8369], ["B", 0.2912, 0.9899, 0.6472], ["Si", 0.1252, 0.1507, 0.6979], ["Si", 0.262, 0.4366, 0.8784], ["O", 0.5594, 0.0618, 0.7191], ["O", 0.0881, 0.7795, 0.8176], ["Si", 0.3556, 0.241, 0.8938], ["O", 0.2467, 0.8592, 0.9622], ["O", 0.251, 0.205, 0.6752], ["N", 0.9272, 0.504, 0.9595], ["Si", 0.7713, 0.1891, 0.848], ["N", 0.662, 0.2213, 0.6808], ["N", 0.1215, 0.9987, 0.9604], ["O", 0.0816, 0.1694, 0.9353], ["B", 0.6366, 0.5819, 0.9563], ["Si", 0.1139, 0.8817, 0.8456], ["B", 0.688, 0.3552, 0.764], ["O", 0.7776, 0.422, 0.9122], ["Si", 0.1718, 0.7606, 0.9015], ["B", 0.1562, 0.899, 0.9481], ["N", 0.2143, 0.4676, 0.6598]]}, "structure_after_r2scan": {"lattice_angstrom": [[9.567, 5.524, 0.0], [-9.567, 5.524, 0.0], [0.0, 0.0, 46.996]], "sites_fractional": [["Ga", 0.0107, 0.5227, 0.6016], ["Ga", 0.1718, 0.8382, 0.5968], ["Ga", 0.0013, 0.0017, 0.5959], ["Ga", 0.1683, 0.3413, 0.5962], ["Ga", 0.3401, 0.6773, 0.5959], ["Ga", 0.342, 0.1651, 0.5966], ["Ga", 0.4916, 0.4842, 0.6004], ["Ga", 0.6709, 0.8314, 0.5944], ["Ga", 0.5035, 0.0023, 0.5904], ["Ga", 0.682, 0.3422, 0.5993], ["Ga", 0.8348, 0.6669, 0.5907], ["Ga", 0.8295, 0.1669, 0.6023], ["N", 0.174, 0.6733, 0.5824], ["N", 0.3366, 0.0005, 0.5808], ["N", 0.1703, 0.1721, 0.5849], ["N", 0.3374, 0.5047, 0.5844], ["N", 0.5094, 0.8394, 0.5807], ["N", 0.5103, 0.3342, 0.5841], ["N", 0.6615, 0.6555, 0.5833], ["N", 0.8365, 0.0058, 0.5841], ["N", 0.6708, 0.1724, 0.5836], ["N", 0.8435, 0.5061, 0.5823], ["N", 0.0012, 0.8365, 0.5826], ["N", 0.9993, 0.3411, 0.5876], ["Ga", 0.1667, 0.6667, 0.5419], ["Ga", 0.3328, 0.9997, 0.5403], ["Ga", 0.1674, 0.1677, 0.5421], ["Ga", 0.3346, 0.5011, 0.5421], ["Ga", 0.5005, 0.8333, 0.5401], ["Ga", 0.5027, 0.3343, 0.5426], ["Ga", 0.6644, 0.664, 0.5414], ["Ga", 0.8337, 0.0022, 0.5423], ["Ga", 0.6688, 0.1692, 0.5418], ["Ga", 0.8349, 0.4993, 0.5413], ["Ga", 0.0013, 0.8344, 0.5409], ["Ga", 0.9989, 0.335, 0.5437], ["N", 0.0, 0.5, 0.5281], ["N", 0.1667, 0.8333, 0.5281], ["N", 0.0, 0.0, 0.5281], ["N", 0.1667, 0.3333, 0.5281], ["N", 0.3333, 0.6667, 0.5281], ["N", 0.3333, 0.1667, 0.5281], ["N", 0.5, 0.5, 0.5281], ["N", 0.6667, 0.8333, 0.5281], ["N", 0.5, 0.0, 0.5281], ["N", 0.6667, 0.3333, 0.5281], ["N", 0.8333, 0.6667, 0.5281], ["N", 0.8333, 0.1667, 0.5281], ["Ga", 0.0, 0.5, 0.4865], ["Ga", 0.1667, 0.8333, 0.4865], ["Ga", 0.0, 0.0, 0.4865], ["Ga", 0.1667, 0.3333, 0.4865], ["Ga", 0.3333, 0.6667, 0.4865], ["Ga", 0.3333, 0.1667, 0.4865], ["Ga", 0.5, 0.5, 0.4865], ["Ga", 0.6667, 0.8333, 0.4865], ["Ga", 0.5, 0.0, 0.4865], ["Ga", 0.6667, 0.3333, 0.4865], ["Ga", 0.8333, 0.6667, 0.4865], ["Ga", 0.8333, 0.1667, 0.4865], ["N", 0.1667, 0.6667, 0.4729], ["N", 0.3333, 1.0, 0.4729], ["N", 0.1667, 0.1667, 0.4729], ["N", 0.3333, 0.5, 0.4729], ["N", 0.5, 0.8333, 0.4729], ["N", 0.5, 0.3333, 0.4729], ["N", 0.6667, 0.6667, 0.4729], ["N", 0.8333, 1.0, 0.4729], ["N", 0.6667, 0.1667, 0.4729], ["N", 0.8333, 0.5, 0.4729], ["N", 0.0, 0.8333, 0.4729], ["N", 1.0, 0.3333, 0.4729], ["Ga", 0.1667, 0.6667, 0.4312], ["Ga", 0.3333, 1.0, 0.4312], ["Ga", 0.1667, 0.1667, 0.4312], ["Ga", 0.3333, 0.5, 0.4312], ["Ga", 0.5, 0.8333, 0.4312], ["Ga", 0.5, 0.3333, 0.4312], ["Ga", 0.6667, 0.6667, 0.4312], ["Ga", 0.8333, 1.0, 0.4312], ["Ga", 0.6667, 0.1667, 0.4312], ["Ga", 0.8333, 0.5, 0.4312], ["Ga", 0.0, 0.8333, 0.4312], ["Ga", 1.0, 0.3333, 0.4312], ["N", 0.0, 0.5, 0.4176], ["N", 0.1667, 0.8333, 0.4176], ["N", 0.0, 0.0, 0.4176], ["N", 0.1667, 0.3333, 0.4176], ["N", 0.3333, 0.6667, 0.4176], ["N", 0.3333, 0.1667, 0.4176], ["N", 0.5, 0.5, 0.4176], ["N", 0.6667, 0.8333, 0.4176], ["N", 0.5, 0.0, 0.4176], ["N", 0.6667, 0.3333, 0.4176], ["N", 0.8333, 0.6667, 0.4176], ["N", 0.8333, 0.1667, 0.4176], ["Ga", 0.0, 0.5, 0.376], ["Ga", 0.1667, 0.8333, 0.376], ["Ga", 0.0, 0.0, 0.376], ["Ga", 0.1667, 0.3333, 0.376], ["Ga", 0.3333, 0.6667, 0.376], ["Ga", 0.3333, 0.1667, 0.376], ["Ga", 0.5, 0.5, 0.376], ["Ga", 0.6667, 0.8333, 0.376], ["Ga", 0.5, 0.0, 0.376], ["Ga", 0.6667, 0.3333, 0.376], ["Ga", 0.8333, 0.6667, 0.376], ["Ga", 0.8333, 0.1667, 0.376], ["N", 0.1667, 0.6667, 0.3623], ["N", 0.3333, 1.0, 0.3623], ["N", 0.1667, 0.1667, 0.3623], ["N", 0.3333, 0.5, 0.3623], ["N", 0.5, 0.8333, 0.3623], ["N", 0.5, 0.3333, 0.3623], ["N", 0.6667, 0.6667, 0.3623], ["N", 0.8333, 1.0, 0.3623], ["N", 0.6667, 0.1667, 0.3623], ["N", 0.8333, 0.5, 0.3623], ["N", 0.0, 0.8333, 0.3623], ["N", 1.0, 0.3333, 0.3623], ["H", 0.3333, 1.0, 0.3406], ["H", 0.1667, 0.1667, 0.3406], ["H", 0.3333, 0.5, 0.3406], ["H", 0.5, 0.8333, 0.3406], ["H", 0.6667, 0.6667, 0.3406], ["H", 0.6667, 0.1667, 0.3406], ["H", 0.8333, 0.5, 0.3406], ["H", 0.0, 0.8333, 0.3406], ["H", 1.0, 0.3333, 0.3406], ["Ga", 0.9867, 0.4928, 0.9974], ["Ga", 0.1734, 0.8264, 0.0026], ["Ga", 0.0013, 0.9971, 0.0032], ["Ga", 0.1589, 0.3355, 0.002], ["Ga", 0.3328, 0.6576, 0.9984], ["Ga", 0.3151, 0.1491, 0.9972], ["Ga", 0.4914, 0.4956, 0.9991], ["Ga", 0.667, 0.8315, 0.9999], ["Ga", 0.5036, 0.9966, 0.0011], ["Ga", 0.6535, 0.3244, 0.9974], ["Ga", 0.8244, 0.657, 0.9989], ["Ga", 0.8307, 0.1654, 0.0044], ["N", 0.1631, 0.6562, 0.0127], ["N", 0.3352, 0.998, 0.014], ["N", 0.1621, 0.1673, 0.0136], ["N", 0.3309, 0.4967, 0.0147], ["N", 0.4985, 0.8294, 0.0139], ["N", 0.4841, 0.3225, 0.0113], ["N", 0.6624, 0.6637, 0.0137], ["N", 0.8355, 0.9958, 0.0151], ["N", 0.6594, 0.165, 0.0146], ["N", 0.8212, 0.4921, 0.0141], ["N", 0.0002, 0.8267, 0.0115], ["N", 0.9936, 0.3344, 0.0152], ["Ga", 0.166, 0.6632, 0.0546], ["Ga", 0.335, 0.0014, 0.0555], ["Ga", 0.1674, 0.1681, 0.0554], ["Ga", 0.3343, 0.5007, 0.0555], ["Ga", 0.4997, 0.8326, 0.0551], ["Ga", 0.4981, 0.332, 0.0537], ["Ga", 0.6661, 0.6662, 0.0548], ["Ga", 0.833, 0.9989, 0.0561], ["Ga", 0.6648, 0.1675, 0.0556], ["Ga", 0.8316, 0.4983, 0.0546], ["Ga", 0.9988, 0.8309, 0.0552], ["Ga", 0.9995, 0.3349, 0.0558], ["N", 0.0, 0.5, 0.0689], ["N", 0.1667, 0.8333, 0.0689], ["N", 0.0, 0.0, 0.0689], ["N", 0.1667, 0.3333, 0.0689], ["N", 0.3333, 0.6667, 0.0689], ["N", 0.3333, 0.1667, 0.0689], ["N", 0.5, 0.5, 0.0689], ["N", 0.6667, 0.8333, 0.0689], ["N", 0.5, 0.0, 0.0689], ["N", 0.6667, 0.3333, 0.0689], ["N", 0.8333, 0.6667, 0.0689], ["N", 0.8333, 0.1667, 0.0689], ["Ga", 0.0, 0.5, 0.1105], ["Ga", 0.1667, 0.8333, 0.1105], ["Ga", 0.0, 0.0, 0.1105], ["Ga", 0.1667, 0.3333, 0.1105], ["Ga", 0.3333, 0.6667, 0.1105], ["Ga", 0.3333, 0.1667, 0.1105], ["Ga", 0.5, 0.5, 0.1105], ["Ga", 0.6667, 0.8333, 0.1105], ["Ga", 0.5, 0.0, 0.1105], ["Ga", 0.6667, 0.3333, 0.1105], ["Ga", 0.8333, 0.6667, 0.1105], ["Ga", 0.8333, 0.1667, 0.1105], ["N", 0.1667, 0.6667, 0.1241], ["N", 0.3333, 1.0, 0.1241], ["N", 0.1667, 0.1667, 0.1241], ["N", 0.3333, 0.5, 0.1241], ["N", 0.5, 0.8333, 0.1241], ["N", 0.5, 0.3333, 0.1241], ["N", 0.6667, 0.6667, 0.1241], ["N", 0.8333, 1.0, 0.1241], ["N", 0.6667, 0.1667, 0.1241], ["N", 0.8333, 0.5, 0.1241], ["N", 0.0, 0.8333, 0.1241], ["N", 1.0, 0.3333, 0.1241], ["Ga", 0.1667, 0.6667, 0.1658], ["Ga", 0.3333, 1.0, 0.1658], ["Ga", 0.1667, 0.1667, 0.1658], ["Ga", 0.3333, 0.5, 0.1658], ["Ga", 0.5, 0.8333, 0.1658], ["Ga", 0.5, 0.3333, 0.1658], ["Ga", 0.6667, 0.6667, 0.1658], ["Ga", 0.8333, 1.0, 0.1658], ["Ga", 0.6667, 0.1667, 0.1658], ["Ga", 0.8333, 0.5, 0.1658], ["Ga", 0.0, 0.8333, 0.1658], ["Ga", 1.0, 0.3333, 0.1658], ["N", 0.0, 0.5, 0.1794], ["N", 0.1667, 0.8333, 0.1794], ["N", 0.0, 0.0, 0.1794], ["N", 0.1667, 0.3333, 0.1794], ["N", 0.3333, 0.6667, 0.1794], ["N", 0.3333, 0.1667, 0.1794], ["N", 0.5, 0.5, 0.1794], ["N", 0.6667, 0.8333, 0.1794], ["N", 0.5, 0.0, 0.1794], ["N", 0.6667, 0.3333, 0.1794], ["N", 0.8333, 0.6667, 0.1794], ["N", 0.8333, 0.1667, 0.1794], ["Ga", 0.0, 0.5, 0.2211], ["Ga", 0.1667, 0.8333, 0.2211], ["Ga", 0.0, 0.0, 0.2211], ["Ga", 0.1667, 0.3333, 0.2211], ["Ga", 0.3333, 0.6667, 0.2211], ["Ga", 0.3333, 0.1667, 0.2211], ["Ga", 0.5, 0.5, 0.2211], ["Ga", 0.6667, 0.8333, 0.2211], ["Ga", 0.5, 0.0, 0.2211], ["Ga", 0.6667, 0.3333, 0.2211], ["Ga", 0.8333, 0.6667, 0.2211], ["Ga", 0.8333, 0.1667, 0.2211], ["N", 0.1667, 0.6667, 0.2347], ["N", 0.3333, 1.0, 0.2347], ["N", 0.1667, 0.1667, 0.2347], ["N", 0.3333, 0.5, 0.2347], ["N", 0.5, 0.8333, 0.2347], ["N", 0.5, 0.3333, 0.2347], ["N", 0.6667, 0.6667, 0.2347], ["N", 0.8333, 1.0, 0.2347], ["N", 0.6667, 0.1667, 0.2347], ["N", 0.8333, 0.5, 0.2347], ["N", 0.0, 0.8333, 0.2347], ["N", 1.0, 0.3333, 0.2347], ["H", 0.3333, 1.0, 0.2564], ["H", 0.1667, 0.1667, 0.2564], ["H", 0.3333, 0.5, 0.2564], ["H", 0.5, 0.8333, 0.2564], ["H", 0.6667, 0.6667, 0.2564], ["H", 0.6667, 0.1667, 0.2564], ["H", 0.8333, 0.5, 0.2564], ["H", 0.0, 0.8333, 0.2564], ["H", 1.0, 0.3333, 0.2564], ["N", 0.9707, 0.8867, 0.851], ["B", 0.5049, 0.702, 0.803], ["B", 0.7927, 0.4839, 0.953], ["O", 0.1857, 0.8381, 0.8713], ["B", 0.8612, 0.1876, 0.9173], ["Si", 0.408, 0.5823, 0.9354], ["B", 0.9411, 0.235, 0.6918], ["N", 0.9518, 0.3664, 0.68], ["N", 0.4068, 0.2913, 0.8155], ["O", 0.3304, 0.8953, 0.7818], ["N", 0.6555, 0.3445, 0.9578], ["O", 0.1532, 0.8714, 0.9239], ["Si", 0.2588, 0.0436, 0.7464], ["O", 0.5899, 0.0696, 0.7719], ["N", 0.5989, 0.3838, 0.7798], ["N", 0.8225, 0.0982, 0.6951], ["B", 0.9784, 0.9717, 0.6616], ["N", 0.0728, 0.6021, 0.9047], ["Si", 0.7285, 0.4755, 0.8054], ["O", 0.3813, 0.1732, 0.7661], ["O", 0.3694, 0.6722, 0.8131], ["Si", 0.129, 0.3342, 0.9338], ["B", 0.2763, 0.5563, 0.7981], ["Si", 0.8357, 0.9697, 0.7131], ["O", 0.0465, 0.1681, 0.8292], ["N", 0.8725, 0.3622, 0.8649], ["B", 0.3476, 0.2429, 0.6502], ["B", 0.1365, 0.7347, 0.6506], ["B", 0.4645, 0.7825, 0.8959], ["Si", 0.4032, 0.4468, 0.8226], ["O", 0.1677, 0.7371, 0.6787], ["N", 0.0814, 0.2659, 0.6977], ["O", 0.6339, 0.7739, 0.8204], ["O", 0.7167, 0.7183, 0.7658], ["N", 0.775, 0.6112, 0.9593], ["N", 0.9913, 0.9892, 0.6897], ["B", 0.4569, 0.2809, 0.7859], ["O", 0.703, 0.8703, 0.9619], ["O", 0.3993, 0.8073, 0.7046], ["Si", 0.7506, 0.762, 0.7995], ["O", 0.1969, 0.1503, 0.7301], ["N", 0.6784, 0.2777, 0.7391], ["B", 0.8182, 0.4488, 0.8534], ["Si", 0.8086, 0.3254, 0.6581], ["N", 0.7586, 0.0588, 0.9155], ["N", 0.6709, 0.8382, 0.718], ["O", 0.046, 0.6103, 0.6365], ["N", 0.9737, 0.3217, 0.9208], ["O", 0.3743, 0.9892, 0.67], ["Si", 0.4997, 0.7416, 0.7052], ["O", 0.9971, 0.3403, 0.7899], ["N", 0.5364, 0.8015, 0.7762], ["O", 0.7001, 0.4006, 0.8371], ["Si", 0.2876, 0.5307, 0.7411], ["Si", 0.6068, 0.9571, 0.8481], ["B", 0.8748, 0.3362, 0.7956], ["O", 0.9706, 0.9679, 0.635], ["Si", 0.3007, 0.8726, 0.6962], ["Si", 0.5636, 0.6746, 0.8726], ["O", 0.804, 0.1463, 0.9672], ["O", 0.4982, 0.5636, 0.7983], ["N", 0.1643, 0.4957, 0.8639], ["Si", 0.0012, 0.0012, 0.7725], ["Si", 0.2095, 0.9152, 0.7969], ["B", 0.2008, 0.1313, 0.9373], ["Si", 0.0927, 0.2772, 0.8025], ["N", 0.3653, 0.8217, 0.9102], ["Si", 0.6209, 0.3279, 0.9222], ["O", 0.2971, 0.1583, 0.9171], ["N", 0.1003, 0.1816, 0.7744], ["N", 0.2614, 0.0311, 0.8264], ["O", 0.521, 0.3833, 0.9074], ["B", 0.1869, 0.2451, 0.7513], ["O", 0.3857, 0.7424, 0.6318], ["O", 0.5193, 0.9424, 0.8197], ["N", 0.8263, 0.4261, 0.7831], ["N", 0.3989, 0.3872, 0.6373], ["O", 0.1567, 0.3909, 0.966], ["O", 0.2397, 0.5711, 0.7704], ["N", 0.3517, 0.1353, 0.6349], ["Si", 0.8494, 0.702, 0.8504], ["N", 0.787, 0.1742, 0.6401], ["N", 0.3647, 0.6776, 0.9589], ["O", 0.6501, 0.7833, 0.6312], ["N", 0.428, 0.1867, 0.8646], ["N", 0.508, 0.6883, 0.9084], ["N", 0.2429, 0.422, 0.8103], ["O", 0.2701, 0.3772, 0.7447], ["B", 0.5366, 0.158, 0.8749], ["O", 0.7174, 0.6862, 0.8703], ["B", 0.6083, 0.1288, 0.7467], ["O", 0.534, 0.9707, 0.958], ["N", 0.1243, 0.9492, 0.7701], ["N", 0.9194, 0.5934, 0.8584], ["Si", 0.9586, 0.4734, 0.9261], ["O", 0.2542, 0.2868, 0.8758], ["O", 0.7696, 0.4086, 0.6345], ["N", 0.1917, 0.8672, 0.6353], ["N", 0.2736, 0.4523, 0.9158], ["N", 0.4347, 0.5206, 0.8577], ["O", 0.4935, 0.67, 0.6745], ["N", 0.7922, 0.0396, 0.8473], ["B", 0.3147, 0.4344, 0.6482], ["Si", 0.4881, 0.9174, 0.7867], ["Si", 0.9196, 0.0063, 0.834], ["N", 0.8865, 0.9328, 0.7999], ["O", 0.5738, 0.1876, 0.9044], ["Si", 0.6985, 0.0866, 0.6709], ["N", 0.2684, 0.955, 0.7208], ["O", 0.5832, 0.9309, 0.6636], ["N", 0.4573, 0.6257, 0.7319], ["O", 0.9169, 0.9869, 0.7424], ["Si", 0.3876, 0.828, 0.9461], ["N", 0.6187, 0.1103, 0.8606], ["N", 0.5066, 0.5361, 0.9581], ["Si", 0.602, 0.7468, 0.7504], ["B", 0.6478, 0.2113, 0.7112], ["O", 0.7922, 0.2393, 0.8152], ["O", 0.2001, 0.5314, 0.7128], ["N", 0.5294, 0.8138, 0.8687], ["Si", 0.5247, 0.7795, 0.6491], ["Si", 0.0306, 0.518, 0.8705], ["Si", 0.1279, 0.4335, 0.6852], ["N", 0.7871, 0.6464, 0.8156], ["Si", 0.7071, 0.0084, 0.9489], ["B", 0.3656, 0.1703, 0.8349], ["B", 0.3048, 0.995, 0.6472], ["Si", 0.1422, 0.1544, 0.6972], ["Si", 0.2736, 0.4485, 0.8768], ["O", 0.5757, 0.0686, 0.7199], ["O", 0.1043, 0.7863, 0.8174], ["Si", 0.3763, 0.2628, 0.89], ["O", 0.2709, 0.8614, 0.9636], ["O", 0.2729, 0.2124, 0.6755], ["N", 0.9361, 0.5046, 0.9602], ["Si", 0.7873, 0.1989, 0.8486], ["N", 0.6742, 0.2259, 0.6813], ["N", 0.2077, 0.0484, 0.9619], ["O", 0.1051, 0.1749, 0.9365], ["B", 0.6432, 0.5829, 0.955], ["Si", 0.13, 0.8917, 0.8449], ["B", 0.7043, 0.3652, 0.764], ["O", 0.7954, 0.452, 0.918], ["Si", 0.1925, 0.7779, 0.9018], ["B", 0.2111, 0.9321, 0.9488], ["N", 0.2128, 0.4577, 0.6533]]}, "definitions": "The barrier for holes is the channel's valence edge less the insulator's, and that for electrons is the insulator's conduction edge less the channel's. By our own rule, the glass's valence edge passes over one filled level for every 20 anions, which in oxides usually puts it 0.2 to 0.7 eV under the highest, and with nitrogen can put it further. Its conduction edge passes over up to as many empty levels that are spread over fewer than ten atoms.", "notes_on_the_results": {"why_null": "Most of this design's stacks have no gap, so charge can cross their interfaces and pin the line-up. The mean barriers are left null, as are those of each stack with no gap."}, "run_times": ["r²SCAN and HSE06 on the channel's crystal (4 atoms): 11 s on 16 vCPUs (Intel Xeon).", "melt, quench and vibrations of the glass with PET-MAD, 6 runs (134 atoms): 2,565 to 3,136 s each on 4 vCPUs (AMD EPYC).", "r²SCAN relaxation of the glass in the DFT code, 6 runs (134 atoms): 119 to 272 s each on 16 vCPUs (AMD EPYC).", "levels of the glass in the DFT code, once with HSE06 and twice with dielectric-dependent PBE0, 6 runs (134 atoms): 158 to 208 s each on 16 vCPUs (AMD EPYC).", "melt and quench of the insulator on the channel with PET-MAD, 10 runs (314 atoms): 810 to 2,029 s each on 16 vCPUs (AMD EPYC, Intel Xeon).", "r²SCAN relaxation of the stack in the DFT code, 10 runs (404 atoms): 629 to 1,217 s each on 16 vCPUs (Intel Xeon)."]}